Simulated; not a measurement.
{"formula": "MgCrO4", "space_group": "Cmcm", "property": "Seebeck coefficient against doping and temperature", "of": {"carriers": "holes"}, "method": {"name": "Boltzmann equation at a constant relaxation time, on r²SCAN's bands with spin–orbit coupling", "program": "The DFT code and BoltzTraP2 26.3.1"}, "notes": ["BoltzTraP2 interpolated the bands from 117 k-points that symmetry leaves distinct, and misses further points near the edges by about 1 meV.", "Each mass is that of one parabolic band with as many holes and the same conductivity or Seebeck coefficient.", "The values without an axis are for grains of all orientations side by side.", "While one sign of carrier conducts, the coefficient depends on how the relaxation time changes with energy, and not on its length. The second set of values has scattering in proportion to the density of states, which in doped crystals missed measurements by more, nearly always falling short, and sometimes had the wrong sign.", "Doping only moves the Fermi level in the static crystal's bands, which is crude at 10²¹ per cm³. Phonon drag and polarons are left out, and whether the crystal can be so doped or so heated isn't calculated.", "The remaining notes are on the crystal's structure and ground state.", "In a chromate or an alkali metal's vanadate, the gap in r²SCAN can be too wide, as four were by 15 to 23% in our tests."], "caution": "Some of these results are doubtful; see the notes after them.", "values": {"net_doping_per_cm3": [1e+18, 1e+19, 1e+20, 1e+21], "seebeck_coefficient_microvolt_per_K": {"300 K": [632, 434, 243, 102], "600 K": [745, 547, 351, 175], "900 K": [803, 604, 407, 218]}, "seebeck_coefficient_with_scattering_by_density_of_states_microvolt_per_K": {"300 K": [564, 367, 179, 39], "600 K": [663, 465, 270, 101], "900 K": [725, 527, 330, 147]}, "seebeck_coefficient_by_axis_microvolt_per_K": {"a": {"300 K": [639, 442, 252, 114], "600 K": [759, 561, 365, 187], "900 K": [813, 615, 418, 226]}, "b": {"300 K": [621, 423, 231, 82], "600 K": [719, 521, 325, 148], "900 K": [775, 577, 380, 192]}, "c": {"300 K": [611, 413, 221, 60], "600 K": [700, 502, 306, 129], "900 K": [769, 570, 374, 192]}}, "conductivity_over_relaxation_time_1e18_per_ohm_m_s": {"300 K": [0.012, 0.12, 1.2, 11], "600 K": [0.011, 0.11, 1.1, 10], "900 K": [0.0093, 0.093, 0.92, 8.7]}, "conductivity_over_relaxation_time_by_axis_1e18_per_ohm_m_s": {"a": {"300 K": [0.023, 0.23, 2.3, 23], "600 K": [0.022, 0.22, 2.2, 22], "900 K": [0.02, 0.2, 2.0, 20]}, "b": {"300 K": [0.011, 0.11, 1.0, 8.0], "600 K": [0.008, 0.08, 0.78, 6.5], "900 K": [0.006, 0.06, 0.59, 5.2]}, "c": {"300 K": [0.0033, 0.033, 0.31, 2.1], "600 K": [0.0022, 0.022, 0.21, 1.6], "900 K": [0.0015, 0.015, 0.15, 1.3]}}, "fermi_level_below_the_valence_band_top_eV": {"300 K": [-0.12, -0.06, 0.0, 0.11], "600 K": [-0.31, -0.19, -0.07, 0.08], "900 K": [-0.53, -0.35, -0.17, 0.03]}, "conductivity_mass_in_electron_masses": {"300 K": [2.3, 2.3, 2.3, 2.6], "600 K": [2.6, 2.6, 2.6, 2.8], "900 K": [3.0, 3.0, 3.1, 3.2]}, "seebeck_mass_in_electron_masses": {"300 K": [2.9, 2.9, 3.0, 3.7], "600 K": [3.5, 3.5, 3.6, 3.9], "900 K": [3.7, 3.7, 3.7, 3.7]}, "highest_power_factor_over_relaxation_time_1e10_W_per_m_K2_s": {"300 K": 11, "600 K": 31, "900 K": 41}, "doping_at_that_power_factor_per_cm3": {"300 K": 1e+21, "600 K": 1e+21, "900 K": 1e+21}, "seebeck_coefficient_at_that_power_factor_microvolt_per_K": {"300 K": 102, "600 K": 175, "900 K": 218}, "gap_of_these_bands_eV": 2.67}, "structure": {"cell": {"a": 5.485, "b": 8.314, "c": 6.345}, "sites": [["Mg", "4a", 0, 0, 0], ["Cr", "4c", 0, 0.3587, 0.25], ["O", "8f", 0, 0.2467, 0.0438], ["O", "8g", 0.2479, 0.973, 0.25]], "relaxed_in": "r²SCAN", "starting_structure": "a calculated one from the Materials Project"}, "ground_state": {"method": "r²SCAN", "program": "dft", "energy_above_hull_meV_per_atom": 0, "magnetic_order": "none"}, "notes_on_the_results": {"notes": ["The bands have a gap of 2.67 eV, against a gap of 2.67 eV without spin–orbit coupling.", "Within 0.3 eV of their top, the valence bands have maxima at Γ (one valley) and at the zone-boundary point k = (0, 0, 0.5) (one valley, 0.10 eV lower). Here k is in the reciprocal axes of the conventional cell. Valleys with a barrier of under 15 meV between them count as one.", "The highest power factor is sought among the dopings of 10¹⁷ to 10²¹ per cm³ that give the coefficient the carriers' own sign, and leave the Fermi level within 0.5 eV of the gap. At 300, 600 and 900 K it is still rising at one of those limits."], "on_the_method": {"known_error": "In our only tests with gaps over 1 eV in r²SCAN, on three oxides and TiCoSb, whose gaps reach 2.2 eV, it fell short of all 14 measured coefficients, typically by a third."}}, "run_times": {"this_property": ["r²SCAN+SOC single point with band energies, 2 runs (12 atoms, 60 k-points): 11 s (bands at 60 k-points) and 15 s (bands at 97 k-points) on 16 vCPUs (AMD EPYC).", "BoltzTraP2, band interpolation and Boltzmann transport (12 atoms, 12 bands, 117 irreducible k-points): 6 s on 4 vCPUs (AMD EPYC).", "BoltzTraP2, band interpolation and search for valleys (12 atoms, 12 bands, 117 irreducible k-points): 3 s on 4 vCPUs (AMD EPYC).", "Together these used 7.5 vCPU-minutes."]}}